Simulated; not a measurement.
{"formula": "BiScS3", "space_group": "P2_1/m", "property": "electric field gradients and quadrupole couplings", "method": {"name": "r²SCAN+rVV10", "program": "dft", "known_error": "In our tests on 74 crystals, 83 quadrupole couplings of various elements lay typically 10% from the measured ones, and within 25% four times in five, though small ones can be far off."}, "notes": ["The gradients are for atoms at rest. Vzz is the tensor's principal value of largest size. A coupling is the size of eQVzz/h, for the isotope's tabulated quadrupole moment Q (Stone, IAEA, INDC(NDS)-0833, 2021, and for Bi arXiv:2503.19488). A site's number counts its element's sites in the structure's order. The gradients are calculated with harder PAW data than usual, which can change the gradients at elements other than Bi by about a tenth.", "Spin–orbit coupling is left out, which can move the gradients at and beside Bi. In our tests it moved some heavy elements' by next to nothing, and Bi's in Bi₂Se₃ by over half.", "The remaining notes are on the crystal's structure and ground state.", "Without spin–orbit coupling, the gap in r²SCAN+rVV10 of a compound of Pb, Bi or Po can be far wider than the real one, as it is in PbTe and Bi₂Te₃.", "With spin–orbit coupling a gap in r²SCAN+rVV10 is usually too narrow, so it needn't be nearer the real one than the gap without."], "caution": "Some of these results are doubtful; see the notes after them.", "structure": {"cell": {"a": 6.359, "b": 3.829, "c": 10.659, "beta": 104.26}, "sites": [["Bi", "2e", 0.1297, 0.25, 0.1606], ["Sc", "2e", 0.2619, 0.25, 0.5169], ["S", "2e", 0.5169, 0.25, 0.3563], ["S", "2e", 0.7254, 0.25, 0.9665], ["S", "2e", 0.9553, 0.25, 0.63]], "relaxed_in": "r²SCAN+rVV10", "starting_structure": "a calculated one from the Alexandria database"}, "values": {"sites": {"Bi": {"Vzz_1e21_V_per_m2": 20.4, "asymmetry": 0.26, "Vzz_axis": "towards a neighbouring S", "isotope": "209Bi", "quadrupole_coupling_size_MHz": 208, "highest_NQR_line_MHz": 34.4}, "Sc": {"Vzz_1e21_V_per_m2": 0.83, "asymmetry": 0.93, "isotope": "45Sc", "quadrupole_coupling_size_MHz": 4.41, "highest_NQR_line_MHz": 0.858}, "S1": {"Vzz_1e21_V_per_m2": 4.73, "asymmetry": 0.23, "isotope": "33S", "quadrupole_coupling_size_MHz": 7.94, "highest_NQR_line_MHz": 4.01}, "S2": {"Vzz_1e21_V_per_m2": -5.16, "asymmetry": 0.51, "isotope": "33S", "quadrupole_coupling_size_MHz": 8.66, "highest_NQR_line_MHz": 4.52}, "S3": {"Vzz_1e21_V_per_m2": -3.1, "asymmetry": 0.6, "isotope": "33S", "quadrupole_coupling_size_MHz": 5.2, "highest_NQR_line_MHz": 2.75}}}, "ground_state": {"method": "r²SCAN+rVV10", "program": "dft", "energy_above_hull_meV_per_atom": 50, "magnetic_order": "none"}, "notes_on_the_results": {"notes": ["By Löwdin's projections, Bi's p orbital along the axis of Vzz holds 0.70 electrons, and the two across it 0.73 each on average. These counts move charge from anions to cations, so they compare only between sites with like neighbours, and to about 0.03 electron. So small an imbalance says little about the gradient.", "Where the asymmetry is near 1, Vzz's sign and axis say little."]}, "run_times": {"this_property": ["r²SCAN+rVV10 single point with electric field gradients (10 atoms, 150 k-points, 800 eV cutoff): 61 s on 4 vCPUs (Intel Xeon).", "r²SCAN+rVV10 single point (10 atoms, 150 k-points): 27 s on 4 vCPUs (Intel Xeon).", "Together these used 5.9 vCPU-minutes."]}}